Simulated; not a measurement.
{"formula": "Ta2Si", "space_group": "I4/mcm", "property": "vacancy", "of": {"defect": "Si vacancy", "charge": 0}, "method": {"name": "r²SCAN supercell, relaxed in a fixed cell", "program": "dft", "known_error": "In 25 pure metals the vacancy's energy was 0.3 eV from the measured one on average and up to 1.1 eV off; no alloy or metallic compound was checked, and of magnetic compounds only two oxides, whose O vacancies were 0.3 and 0.9 eV too high."}, "notes": ["It is in a supercell of 48 atoms that repeats every 10.1 Å.", "In the compound the chemical potential of Si is at most its element's, and wherever it is lower, the vacancy costs less by as much.", "The values leave out spin–orbit coupling."], "structure": {"cell": {"a": 6.169, "c": 5.048}, "sites": [["Ta", "8h", 0.1636, 0.6636, 0], ["Si", "4a", 0, 0, 0.25]], "relaxed_in": "r²SCAN", "starting_structure": "a calculated one from the Materials Project"}, "values": {"formation_energy_with_its_atom_put_in_its_element_eV": 3.64, "the_same_with_no_atom_moved_eV": 3.85, "element_as": "Si (space group Fd-3m)", "change_of_net_moment_muB": 0.0}, "ground_state": {"method": "r²SCAN", "program": "dft", "energy_above_hull_meV_per_atom": 0, "magnetic_order": "none"}, "notes_on_the_results": {"notes": ["Relaxing moves the nearest atoms: 2 Si by 0.04 Å inwards on average; 8 Ta by 0.07 Å inwards on average.", "A learned potential (PET-OMat) gave DFT its first guess, and found no other low minimum by pushing the atoms around this vacancy.", "The remaining notes are on the crystal's structure and ground state.", "Spin–orbit coupling takes the ground state's density of states at the Fermi level from 0.47 to 0.37 per eV per atom."]}, "run_times": {"this_property": ["The learned potential PET-OMat, relaxations of a supercell with a vacancy (47 atoms, 1 defect position): 18 s on 16 vCPUs (Intel Xeon).", "r²SCAN relaxation in a fixed cell, 2 runs (3×3×3 k-mesh): 74 s (47 atoms, 4 steps) and 83 s (48 atoms, 5 steps) on 16 vCPUs (AMD EPYC).", "r²SCAN single point, 3 runs (47 atoms): from 50 s (3×3×3 k-mesh, spin-polarised) to 95 s (192 k-points) on 16 vCPUs, summing to 3.7 min.", "r²SCAN single point, 3 runs: from 4 s (6 atoms, 6×6×6 k-mesh) to 44 s (47 atoms, 3×3×3 k-mesh) on 4 vCPUs, summing to 62 s.", "Together these used 1.8 vCPU-hours.", "Its runs, timed or not, include those on the perfect crystal, but not any shared ones behind its element's energy."]}}